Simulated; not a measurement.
{"formula": "VMn2CoIr2Ga2", "space_group": "P-4m2", "property": "Mössbauer parameters", "of": {"nucleus": "193Ir"}, "method": {"name": "r²SCAN", "program": "dft", "known_error": "These runs use the DFT code's usual PAW data, as the ground state did."}, "notes": ["The hyperfine field rests on the calculated magnetic order, leaves out its orbital and dipolar parts, which can be as large, and isn't given as a value. It has hardly been tested at this nucleus, and may be several times off.", "Spin–orbit coupling is left out, which can move the gradients at and beside Ir. In our tests it moved some heavy elements' by next to nothing, and Bi's in Bi₂Se₃ by over half.", "The gradients are those of the magnetic state, whose order, uneven filling of the orbitals or slight distortion can give a site a gradient or an asymmetry that the structure's symmetry forbids.", "The line was fitted to shifts from −2.26 to +0.26 mm/s, so one outside that range may be further off.", "The remaining notes are on the crystal's structure and ground state.", "r²SCAN can give a metal moments that are too large, or that the real one lacks, and can choose the wrong order."], "values": {"sites": {"Ir1": {"isomer_shift_mm_per_s": 0.22, "quadrupole_splitting_mm_per_s": 0.29, "Vzz_1e21_V_per_m2": 1.88, "asymmetry": 0, "Vzz_axis": "along c", "contact_hyperfine_field_T": null}, "Ir2": {"isomer_shift_mm_per_s": 0.35, "quadrupole_splitting_mm_per_s": 0.01, "Vzz_1e21_V_per_m2": 0.063, "asymmetry": 0, "Vzz_axis": "along c", "contact_hyperfine_field_T": null}}, "mean_isomer_shift_mm_per_s": 0.28}, "structure": {"cell": {"a": 4.217, "c": 6.021}, "sites": [["V", "1a", 0, 0, 0], ["Mn", "2g", 0, 0.5, 0.2522], ["Co", "1c", 0.5, 0.5, 0.5], ["Ir", "1b", 0.5, 0.5, 0], ["Ir", "1d", 0, 0, 0.5], ["Ga", "2g", 0, 0.5, 0.734]], "relaxed_in": "r²SCAN", "starting_structure": "a calculated one from the Open Quantum Materials Database"}, "ground_state": {"method": "r²SCAN", "program": "dft", "energy_above_hull_meV_per_atom": 0, "magnetic_order": "ferrimagnetic"}, "notes_on_the_results": {"notes": ["The parameters are for atoms at rest. Velocities are for the γ ray of 73 keV. The splitting has the sign of eQVzz, for the ground level's tabulated quadrupole moment Q of +751 mb (Stone, IAEA, INDC(NDS)-0833, 2021). A site's number counts its element's sites in the structure's order.", "At Ir1 the calculation gives a contact hyperfine field of −62.0 T, counted as positive along the crystal's net spin moment.", "At Ir2 the calculation gives a contact hyperfine field of −44.0 T, counted as positive along the crystal's net spin moment.", "By Löwdin's projections in the DFT code, Ir1's d orbitals hold 8.11 electrons, and dxy + dx²−y² − (dxz + dyz)/2 − dz² is −0.03, with z along the axis of Vzz; Ir2's d orbitals hold 8.15 electrons, and dxy + dx²−y² − (dxz + dyz)/2 − dz² is +0.03, with z along the axis of Vzz. These counts move charge from anions to cations, so they compare only between sites with like neighbours, and to about 0.03 electron. A positive imbalance makes Vzz more positive, but uneven p orbitals, which aren't counted, often outweigh it.", "The isomer shift is against Ir metal, from the density at the nucleus by a straight line that is fitted to the measured shifts of 7 sites. So few sites make the known error itself unsure, and five of them are complex ions, which we calculated in salts of our own choice."]}, "run_times": {"this_property": ["r²SCAN single point with electric field gradients (8 atoms, 3,528 k-points, spin-polarised): 86 s on 16 vCPUs (Intel Xeon).", "r²SCAN single point with electric field gradients on a coarser k-mesh as a check (8 atoms, 1,694 k-points, spin-polarised): 2.1 min on 4 vCPUs (Intel Xeon).", "r²SCAN single point (8 atoms, 810 k-points, spin-polarised): 90 s on 4 vCPUs (AMD EPYC).", "Together these used 37 vCPU-minutes."]}}